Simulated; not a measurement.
{"material": "Pd(111) on LaGaO₃(120) (orthorhombic perovskite structure)", "family": "metal films on oxides and halides", "design": {"metal": "Pd(111)", "substrate": "LaGaO3(120)"}, "interface": "Pd(111) on LaGaO₃(120) (orthorhombic perovskite structure)", "metal_structure": "fcc", "model": "A clean film on a clean face, at 0 K. It is strained to a common cell with at least six of its atoms to a layer, and never to a smaller one or a multiple of that, even where the two lattices match, so it usually meets the face at many different sites. The work of adhesion is the work to part them, or twice the metal's surface energy if that is less. The contact angle follows from it by the Young–Dupré equation.", "method": "r²SCAN+rVV10 with PAW at 450 eV, in the DFT code. The learned potential PET-MAD searched for the face's reconstruction and the film's placing, and DFT relaxed the lowest that it found, with the ceramic's lower half held and the film's outer layers rigid. There is no dipole correction. Each material's crystal and surface energy, and an insulator's band edges, were calculated once beforehand, and aren't among this design's timed runs.", "check_against_measurements": {"summary": "The work of adhesion was compared with published wetting, mostly read at second hand (Harding 1970, Ogino 1973, Li 1992, Gladkikh 2015, and others). Nearly all is of liquid drops, whose works were divided by 0.78, the median ratio of the liquids' measured tensions to the calculated surface energies. On 46 pairs, changes were 0.73 J/m² off, against 0.84 for predicting none, but changes of substrate alone were no better than predicting none, and Fe, Co and Ni on silica came out about 1 J/m² too low. So the least change is supported only for a change of metal. A single contact angle, fitted to all pairs, does better, at 0.60. Pairs that reacted in the laboratory were left out, though some are allowed here, such as Ti on MgO. The angle was not scored, and the height and the barrier are unchecked. Three pairs that were found later, on Y₂O₃ and BaTiO₃, were missed by 0.4 to 0.6 J/m², and leave those figures nearly as they are. Only 16 of the listed crystals were compared, so the rest are unchecked, as are films of Sb, Bi and compounds.", "properties": {"work of adhesion": {"bar": "missed, with an error in a change of 0.73 J/m² where at most 0.45 was allowed, and 73% of signs right where 80% were needed", "least_change_taken_as_resolved": "0.8 J/m²"}}, "failed": {"a work of adhesion's change between two substrates": "an error in a change of 0.68 J/m², against a bar of 0.45 and 0.60 for predicting no change"}}, "known_limit": "The work to part is the strained film's, while the metal's surface energy is the unstrained one. The contact angle, the cap on the work of adhesion and any interface energy therefore mix the two, and may be biased where the strain changes the film's area by over 5%, as it does in this cell. The size of that bias wasn't calculated.", "work_of_adhesion_J_per_m2": 1.4, "work_to_part_J_per_m2": 1.4, "work_to_part_before_sides_relax_J_per_m2": 1.97, "work_to_part_by_PET_MAD_J_per_m2": 1.03, "given_back_as_sides_relax_J_per_m2": {"film": 0.1, "ceramic": 0.47}, "contact_angle_degrees": 105, "metal_surface_energy_J_per_m2": 1.89, "ceramic_surface_energy_mean_of_both_faces_J_per_m2": 1.56, "first_layer_above_highest_ceramic_atom_angstrom": 1.85, "first_layer_to_nearest_ceramic_atom": {"Pd–O": {"least_angstrom": 2.04, "mean_angstrom": 2.63, "film_atoms": 12, "film_atoms_near_the_least": 4, "near_means_within_angstrom": 0.35}, "Pd–La": {"least_angstrom": 2.79, "mean_angstrom": 3.41, "film_atoms": 12, "film_atoms_near_the_least": 2, "near_means_within_angstrom": 0.35}, "Pd–Ga": {"least_angstrom": 2.59, "mean_angstrom": 3.28, "film_atoms": 12, "film_atoms_near_the_least": 4, "near_means_within_angstrom": 0.35}}, "in_the_top_angstrom_of_a_cell_of_the_bare_face": "2 O and 1 La", "area_angstrom2": 74.0, "film_principal_strains": [0.0007, -0.0609], "angle_as_laid_between_film_shortest_in_plane_bond_and_face_shortest_repeat_degrees": 0.0, "k_mesh": [5, 2, 1], "electron_barrier_with_HSE06_edges_eV": 2.98, "ceramic_HSE06_gap_on_its_mesh_eV": 5.53, "barrier_range_over_the_middle_atoms_eV": 0.48, "barrier_definition": "The bulk's HSE06 conduction edge, lined up on the electrostatic potential at the slab's middle atoms, less the slab's r²SCAN+rVV10 Fermi level. The range is the span of those atoms' line-ups. That span is between single sites of a thin, relaxed slab, and isn't the mean's error. In 173 test designs the innermost atoms alone moved the mean by at most about 0.25 eV.", "bulk_HSE06_and_r2SCAN_edges_seconds_on_16_CPUs": 175, "crystals": ["LaGaO₃ is indexed in Pnma, with a = 5.481 Å, b = 7.755 Å, c = 5.508 Å, as DFT relaxed it. It started from the Crystallography Open Database's entry 1526869, which PET-MAD relaxed first."], "structure_relaxed_by_PET_MAD": {"cell_angstrom": [[0.0, 5.508, 0.0], [-13.428, 0.0, 0.0], [0.0, 0.0, 28.992]], "elements": ["O", "O", "La", "O", "Ga", "Ga", "O", "La", "O", "O", "O", "O", "La", "O", "Ga", "Ga", "O", "La", "O", "O", "O", "O", "La", "O", "Ga", "Ga", "O", "La", "O", "O", "O", "O", "La", "O", "Ga", "Ga", "O", "La", "O", "O", "O", "O", "La", "O", "Ga", "Ga", "O", "La", "O", "O", "O", "O", "La", "O", "Ga", "Ga", "O", "La", "O", "O", "Pd", "Pd", "Pd", "Pd", "Pd", "Pd", "Pd", "Pd", "Pd", "Pd", "Pd", "Pd", "Pd", "Pd", "Pd", "Pd", "Pd", "Pd", "Pd", "Pd", "Pd", "Pd", "Pd", "Pd", "Pd", "Pd", "Pd", "Pd", "Pd", "Pd", "Pd", "Pd", "Pd", "Pd", "Pd", "Pd", "Pd", "Pd", "Pd", "Pd", "Pd", "Pd", "Pd", "Pd", "Pd", "Pd", "Pd", "Pd"], "positions_angstrom": [[-12.5, 0.548, 5.5], [-5.732, 4.667, 5.714], [-1.047, 5.444, 6.384], [-7.574, 2.326, 6.558], [-11.152, 5.506, 6.522], [-4.421, 0.019, 6.577], [-0.87, 3.146, 6.55], [-7.69, 0.042, 6.486], [-3.196, 1.364, 6.61], [-9.814, 4.277, 6.776], [-10.318, 1.453, 7.332], [-3.433, 4.195, 7.437], [-12.398, 2.671, 7.899], [-5.589, 0.497, 8.012], [-2.248, 2.703, 7.809], [-8.956, 2.759, 7.796], [-12.283, 5.054, 8.016], [-5.59, 2.873, 7.903], [-1.051, 1.226, 8.467], [-7.623, 4.105, 8.588], [-8.114, 1.268, 8.983], [-1.228, 4.042, 9.093], [-10.095, 0.018, 9.54], [-3.394, 2.343, 9.405], [-6.724, 0.02, 9.611], [-0.018, 5.489, 9.59], [-10.064, 3.145, 9.445], [-3.258, 5.47, 9.649], [-12.252, 1.498, 10.022], [-5.337, 4.251, 10.165], [-5.854, 1.512, 10.553], [-12.382, 4.231, 10.66], [-7.925, 2.751, 10.996], [-1.134, 0.343, 11.152], [-11.194, 2.773, 11.084], [-4.483, 2.748, 11.067], [-7.765, 5.159, 11.244], [-1.069, 2.753, 11.128], [-9.957, 1.364, 11.589], [-3.126, 3.982, 11.697], [-3.553, 1.241, 12.028], [-10.089, 4.135, 12.088], [-5.648, 0.032, 12.753], [-12.251, 2.374, 12.759], [-2.204, -0.063, 12.828], [-8.92, 5.589, 12.827], [-5.551, 3.186, 12.791], [-12.32, 5.502, 12.812], [-7.81, 1.623, 13.179], [-0.955, 4.059, 13.22], [-1.208, 1.388, 13.676], [-7.852, 4.334, 14.006], [-3.357, 2.653, 14.07], [-10.213, 0.486, 14.209], [-6.751, 2.74, 14.281], [-0.047, 2.803, 14.311], [-3.469, 5.032, 14.232], [-10.046, 2.858, 14.12], [-5.415, 1.401, 14.66], [-12.084, 4.094, 14.691], [-14.552, 3.412, 16.583], [-14.545, 6.192, 16.54], [-16.763, 4.878, 16.365], [-19.014, 3.488, 16.563], [-16.776, 7.588, 16.8], [-19.023, 6.222, 16.561], [-21.256, 4.8, 16.317], [-23.486, 3.404, 16.824], [-21.259, 7.575, 16.568], [-23.486, 6.123, 16.381], [-12.312, 4.771, 16.584], [-12.308, 7.496, 16.568], [-12.959, 3.391, 18.939], [-12.972, 6.128, 18.873], [-15.217, 4.789, 18.87], [-17.457, 3.456, 18.953], [-15.192, 7.537, 18.975], [-17.45, 6.153, 18.947], [-19.695, 4.829, 18.834], [-21.894, 3.417, 18.958], [-19.677, 7.558, 18.935], [-21.926, 6.146, 18.803], [-24.158, 4.799, 18.969], [-24.155, 7.498, 18.954], [-11.391, 3.409, 21.245], [-11.391, 6.162, 21.245], [-13.629, 4.786, 21.245], [-15.867, 3.409, 21.245], [-13.629, 7.539, 21.245], [-15.867, 6.162, 21.245], [-18.105, 4.786, 21.245], [-20.343, 3.409, 21.245], [-18.105, 7.539, 21.245], [-20.343, 6.162, 21.245], [-22.581, 4.786, 21.245], [-22.581, 7.539, 21.245], [-14.375, 3.409, 23.492], [-14.375, 6.162, 23.492], [-16.613, 4.786, 23.492], [-18.851, 3.409, 23.492], [-16.613, 7.539, 23.492], [-18.851, 6.162, 23.492], [-21.089, 4.786, 23.492], [-23.327, 3.409, 23.492], [-21.089, 7.539, 23.492], [-23.327, 6.162, 23.492], [-12.137, 4.786, 23.492], [-12.137, 7.539, 23.492]]}, "structure_relaxed_by_DFT": {"cell_angstrom": [[0.0, 5.508, 0.0], [-13.428, 0.0, 0.0], [0.0, 0.0, 28.992]], "elements": ["O", "O", "La", "O", "Ga", "Ga", "O", "La", "O", "O", "O", "O", "La", "O", "Ga", "Ga", "O", "La", "O", "O", "O", "O", "La", "O", "Ga", "Ga", "O", "La", "O", "O", "O", "O", "La", "O", "Ga", "Ga", "O", "La", "O", "O", "O", "O", "La", "O", "Ga", "Ga", "O", "La", "O", "O", "O", "O", "La", "O", "Ga", "Ga", "O", "La", "O", "O", "Pd", "Pd", "Pd", "Pd", "Pd", "Pd", "Pd", "Pd", "Pd", "Pd", "Pd", "Pd", "Pd", "Pd", "Pd", "Pd", "Pd", "Pd", "Pd", "Pd", "Pd", "Pd", "Pd", "Pd", "Pd", "Pd", "Pd", "Pd", "Pd", "Pd", "Pd", "Pd", "Pd", "Pd", "Pd", "Pd", "Pd", "Pd", "Pd", "Pd", "Pd", "Pd", "Pd", "Pd", "Pd", "Pd", "Pd", "Pd"], "positions_angstrom": [[-12.5, 0.548, 5.5], [-5.732, 4.667, 5.714], [-1.047, 5.444, 6.384], [-7.574, 2.326, 6.558], [-11.152, 5.506, 6.522], [-4.421, 0.019, 6.577], [-0.87, 3.146, 6.55], [-7.69, 0.042, 6.486], [-3.196, 1.364, 6.61], [-9.814, 4.277, 6.776], [-10.318, 1.453, 7.332], [-3.433, 4.195, 7.437], [-12.398, 2.671, 7.899], [-5.589, 0.497, 8.012], [-2.248, 2.703, 7.809], [-8.956, 2.759, 7.796], [-12.283, 5.054, 8.016], [-5.59, 2.873, 7.903], [-1.051, 1.226, 8.467], [-7.623, 4.105, 8.588], [-8.114, 1.268, 8.983], [-1.228, 4.042, 9.093], [-10.095, 0.018, 9.54], [-3.394, 2.343, 9.405], [-6.724, 0.02, 9.611], [-0.018, 5.489, 9.59], [-10.064, 3.145, 9.445], [-3.258, 5.47, 9.649], [-12.252, 1.498, 10.022], [-5.337, 4.251, 10.165], [-5.851, 1.504, 10.557], [-12.387, 4.224, 10.658], [-7.904, 2.754, 10.991], [-1.123, 0.351, 11.161], [-11.184, 2.767, 11.061], [-4.473, 2.751, 11.05], [-7.768, 5.149, 11.232], [-1.059, 2.749, 11.114], [-9.956, 1.357, 11.589], [-3.119, 3.996, 11.687], [-3.543, 1.263, 12.017], [-10.098, 4.118, 12.077], [-5.638, 0.048, 12.728], [-12.262, 2.348, 12.743], [-2.202, -0.055, 12.814], [-8.918, 5.566, 12.803], [-5.555, 3.2, 12.761], [-12.3, 5.479, 12.787], [-7.8, 1.602, 13.166], [-0.954, 4.056, 13.216], [-1.227, 1.386, 13.706], [-7.868, 4.303, 13.956], [-3.358, 2.695, 14.028], [-10.216, 0.465, 14.18], [-6.756, 2.749, 14.253], [-0.045, 2.792, 14.292], [-3.486, 5.042, 14.199], [-10.043, 2.806, 14.068], [-5.409, 1.438, 14.648], [-12.068, 4.053, 14.685], [-14.588, 3.426, 16.548], [-14.586, 6.212, 16.436], [-16.809, 4.858, 16.383], [-19.049, 3.459, 16.551], [-16.814, 7.571, 16.773], [-19.071, 6.194, 16.538], [-21.295, 4.788, 16.303], [-23.519, 3.424, 16.792], [-21.296, 7.572, 16.538], [-23.524, 6.141, 16.391], [-12.355, 4.802, 16.564], [-12.339, 7.531, 16.547], [-12.975, 3.4, 18.901], [-12.993, 6.134, 18.816], [-15.223, 4.799, 18.807], [-17.463, 3.46, 18.905], [-15.2, 7.536, 18.918], [-17.46, 6.152, 18.918], [-19.709, 4.838, 18.793], [-21.908, 3.431, 18.914], [-19.69, 7.565, 18.898], [-21.938, 6.156, 18.762], [-24.174, 4.814, 18.934], [-24.174, 7.506, 18.904], [-11.389, 3.414, 21.19], [-11.389, 6.168, 21.19], [-13.627, 4.791, 21.19], [-15.865, 3.414, 21.19], [-13.627, 7.544, 21.19], [-15.865, 6.168, 21.19], [-18.103, 4.791, 21.19], [-20.341, 3.414, 21.19], [-18.103, 7.544, 21.19], [-20.341, 6.168, 21.19], [-22.579, 4.791, 21.19], [-22.579, 7.544, 21.19], [-14.373, 3.414, 23.437], [-14.373, 6.168, 23.437], [-16.611, 4.791, 23.437], [-18.849, 3.414, 23.437], [-16.611, 7.544, 23.437], [-18.849, 6.168, 23.437], [-21.087, 4.791, 23.437], [-23.325, 3.414, 23.437], [-21.087, 7.544, 23.437], [-23.325, 6.168, 23.437], [-12.135, 4.791, 23.437], [-12.135, 7.544, 23.437]]}, "run_times": ["search of a film's placings with PET-MAD (108 atoms): 94 s on 16 vCPUs (AMD EPYC).", "r²SCAN+rVV10 relaxation of a slab, 5 runs (48 to 108 atoms): 42 to 382 s each on 16 vCPUs (AMD EPYC, Intel Xeon).", "r²SCAN+rVV10 levels of a slab (108 atoms): 130 s on 16 vCPUs (AMD EPYC)."]}